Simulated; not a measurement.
{"formula": "MnTi(SO4)3", "space_group": "R3c", "property": "magnetic ground state among collinear orders", "method": {"name": "r²SCAN+U (U = 1.7 eV on Mn and 1.4 eV on Ti)", "program": "dft", "known_error": "On oxides and halides with a U in our tests, it told rightly whether a magnet has a net moment or is an antiferromagnet in 158 of 184, missed measured ordered moments by 0.3 μB on average, and gave an order to 10 of 11 that really have none. Its competing phases and elements may have used one too. Put on one zero, their energies agreed within 0.13 meV per atom in nine of ten, but about one magnetic run in fifty ended in another state."}, "notes": ["The moments are spins alone, and a site's is that within a sphere whose radius is about 0.4 of its atom's shortest bond.", "In our tests on oxides of divalent Mn or Ni, the gap in r²SCAN with a U was mostly too narrow, by up to 1.8 eV."], "caution": "Some of these results are doubtful; see the notes after them.", "structure": {"cell": {"a": 8.246, "c": 23.972}, "sites": [["Mn", "6a", 0, 0, 0.0097], ["Ti", "6a", 0, 0, 0.2057], ["S", "18b", 0.054, 0.3718, 0.2761], ["O", "18b", 0.039, 0.2352, 0.9616], ["O", "18b", 0.0778, 0.229, 0.5675], ["O", "18b", 0.0808, 0.2175, 0.2531], ["O", "18b", 0.1873, 0.446, 0.3249]], "relaxed_in": "r²SCAN+U (U = 1.7 eV on Mn and 1.4 eV on Ti)", "starting_structure": "a guess, made by putting other elements into another crystal's structure, and relaxing or resizing it with learned potentials"}, "values": {"magnetic_order": "antiferromagnetic", "kind_of_order_is_decided_in_this_method": true, "net_moment_μB_per_formula_unit": 0.0, "site_moments_μB": {"Mn": [4.27, -4.27]}, "list_of_orders": [{"order": "the ground state's order (spins opposed in all of the Mn–Mn pairs at 6.22 Å)", "energy_meV_per_magnetic_atom": -1.8}, {"order": "spins opposed in 2/3 of the Mn–Mn pairs at 6.22 Å", "energy_meV_per_magnetic_atom": -1.2}, {"order": "spins opposed in half of the Mn–Mn pairs at 6.22 Å", "energy_meV_per_magnetic_atom": -0.9}, {"order": "spins opposed in 1/3 of the Mn–Mn pairs at 6.22 Å", "energy_meV_per_magnetic_atom": -0.6}, {"order": "parallel spins", "energy_meV_per_magnetic_atom": 0}]}, "ground_state": {"method": "r²SCAN+U", "program": "dft", "energy_above_hull_meV_per_atom": 0}, "notes_on_the_results": {"notes": ["By their coarse meshes of k-points, the list's energies can be several meV off.", "Spins are opposed in all of the Mn–Mn pairs at 6.22 Å and in none at 8.25 Å. The spins form alternating (001) layers, 4.0 Å apart. With its spins parallel, the net moment is 5.00 μB per formula unit, which counts the spin outside the spheres too.", "This is the lowest state found from five collinear starts. The list's distances and energies, per Mn, are from rougher runs with fewer k-points, on the structure relaxed from parallel spins. With the full k-points, and relaxed only where that promised a gain, this state lies 1.8 meV per Mn below parallel spins. Relaxing this order promised next to no gain, so its structure is the one to which the parallel start relaxed."]}}